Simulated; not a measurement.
{"formula": "NaAgPo", "space_group": "P4/nmm", "property": "spin–orbit splittings at the band edges", "method": {"name": "r²SCAN with spin–orbit coupling", "program": "dft", "known_error": "In our tests on 11 semiconductors with no atom heavier than tellurium, r²SCAN's split-off energies were typically 5% under the measured ones (in Carrier and Wei, arXiv:cond-mat/0403409), while its gaps are usually too narrow, and its spin splittings have had only one test against measurement (Sakano et al., arXiv:1205.3005)."}, "notes": ["The bands, and so the gap, were made self-consistent with spin–orbit coupling, with no atom moved.", "The remaining notes are on the crystal's structure and ground state.", "Rough estimates, from structures that learned potentials relaxed, put some other structures of this formula higher, and DFT didn't calculate them.", "Nearly all the compounds of Po from which the hull is built are copies of like elements' compounds, so a missing competing phase is likelier than usual.", "Without spin–orbit coupling, the gap in r²SCAN+rVV10 of a compound of Pb, Bi or Po can be far wider than the real one, as it is in PbTe and Bi₂Te₃."], "structure": {"origin_choice": 2, "cell": {"a": 4.596, "c": 7.579}, "sites": [["Na", "2c", 0.25, 0.25, 0.3176], ["Ag", "2a", 0.75, 0.25, 0], ["Po", "2c", 0.25, 0.25, 0.7476]], "relaxed_in": "r²SCAN+rVV10", "starting_structure": "a guess, made by putting other elements into another crystal's structure, with its cell estimated from like compounds, by learned potentials and a fit to DFT's volumes"}, "values": {"r²SCAN_gap_without_the_coupling_eV": 0.11, "r²SCAN_gap_with_the_coupling_eV": 0.0}, "ground_state": {"method": "r²SCAN+rVV10", "program": "dft", "energy_above_hull_meV_per_atom": 0, "magnetic_order": "none"}, "notes_on_the_results": {"notes": ["With the coupling any gap is under 0.05 eV in this functional, so there are no band edges to tell of."]}, "run_times": {"this_property": ["r²SCAN single point, 2 runs (6 atoms): 3 s (75 k-points) and 11 s (256 k-points) on 4 vCPUs.", "r²SCAN single point with band energies, 3 runs (6 atoms, 128 k-points): from 8 s (bands at 10 k-points) to 19 s (bands at 97 k-points) on 4 vCPUs (Intel Xeon), summing to 35 s.", "r²SCAN+SOC single point with band energies (6 atoms, 100 k-points, with a search for the band edges over many further k-points): 1.7 min on 16 vCPUs (Intel Xeon).", "Together these used 30 vCPU-minutes."]}}